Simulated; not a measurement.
{"formula": "AgAuTe4", "space_group": "P2/c", "property": "the optical frequencies, with the atoms that move in each", "method": {"name": "lattice dynamics at Γ, starting from the crystal as relaxed in LDA", "program": "our DFT code", "run_in": "LDA", "as_run": ["Our DFT code calculated the vibrations at Γ by perturbation theory in LDA, for the relaxed crystal."], "in_general": "The harmonic frequencies at the zone centre of the primitive cell are calculated in the ground state's own method and magnetic order, for a metal or an insulator. They leave out the longitudinal shift, anharmonicity and the rest of the zone, so they can't show that a crystal is stable. Against 15 or more crystals' measurements, r²SCAN's and HSE06's highest frequency was typically 2 or 3% off, more if soft. Our DFT code gives the force constants, or VASP the forces on displaced atoms, from which our own scripts take them. The scripts impose the crystal's symmetry and the acoustic sum rule, and find the modes."}, "notes": ["Our DFT code calculated the vibrations at Γ by perturbation theory in LDA, for the relaxed crystal."], "values": {"lowest_optical_vibration_at_Γ_in_cm⁻¹": 49, "highest_vibration_at_Γ_without_the_longitudinal_shift_in_cm⁻¹": 171}, "structure": {"cell": {"a": 8.732, "b": 4.291, "c": 10.061, "beta": 124.52}, "sites": [["Ag", "2e", 0, 0.004, 0.25], ["Au", "2b", 0.5, 0.5, 0], ["Te", "4g", 0.1916, 0.4789, 0.2007], ["Te", "4g", 0.3139, 0.0657, 0.0508]], "relaxed_in": "LDA", "starting_structure": "a measured one from the Crystallography Open Database"}, "notes_on_the_results": {"notes": ["Optical vibrations at Γ in cm⁻¹, each with the element that has the largest share of its kinetic energy: 49 (49% Te), 50 (58% Te), 52 (54% Te), 52 (82% Te), 58 (71% Au), 60 (68% Te), 60 (77% Te), 62 (52% Te), 67 (38% Au), 67 (42% Te), 68 (90% Te), 75 (55% Te), 79 (66% Te), 81 (97% Te), 98 (100% Te), 101 (80% Te), 101 (54% Ag), 106 (79% Te), 109 (55% Te), 111 (63% Te), 115 (95% Te), 122 (98% Te), 124 (100% Te), 127 (99% Te), 127 (87% Te), 127 (97% Te), 147 (100% Te), 156 (53% Te), 157 (49% Te), 168 (64% Ag), 169 (53% Au), 169 (54% Au), 171 (55% Ag).", "Each element's frequency in cm⁻¹, if one of its atoms moved in every primitive cell, all in step, with the other atoms held, as a root mean square over sites and directions: Ag 106, Au 106 and Te 105. The root mean square of all the frequencies at Γ, with the three acoustic ones as zero, is 105 cm⁻¹."]}, "run_times": {"this_calculation": ["Our DFT code, LDA DFPT Γ-point phonons with their ground state (12 atoms, 288 k-points): 36 min on 16 vCPUs (Intel Xeon)."]}}